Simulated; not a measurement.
{"formula": "V5Mn4Ir", "space_group": "P4/mmm", "property": "magnetocrystalline anisotropy and orbital moments", "method": {"name": "r²SCAN with spin–orbit coupling, in the projected form, by second variation, summed by tetrahedra", "program": "dft", "known_error": "On 20 ferromagnetic metals in our tests, given their measured structures and orders, it had the measured easy direction for 16 and the anisotropy constant within a factor of two for 10, but another order can reverse its sign. r²SCAN has no unique form for spins that can tilt. On 60 random magnets with small cells, in the DFT code but with smearing, older PAW data and coarser k-meshes, the spin–orbit part in its multicollinear form, which we trust less, differed from the projected form's by a median of 21%, and had the other sign for 6. In the projected form, second variation came within 10% of self-consistent runs for 56 of the 58 of those that had both."}, "notes": ["With so heavy an element, second variation can be a third off a self-consistent result.", "The anisotropy is for 0 K, and includes the dipolar energy. We haven't tested the orbital moments against measurements.", "The remaining notes are on the crystal's structure and ground state.", "r²SCAN can give a metal moments that are too large, or that the real one lacks, and can choose the wrong order.", "r²SCAN's large moments on V made several metals' volumes over 5% too large in our tests."], "values": {"anisotropy_constant_MJ_per_m3": 2.42, "anisotropy_energy_meV_per_magnetic_atom": 0.23, "easy_axis": "c", "direction_is_clear_of_the_k_point_error": true, "orbital_moments_μB": {"spins along c": {"V1": -0.024, "V2": -0.021, "V3": 0.034, "Mn1": 0.009, "Mn2": 0.012, "Ir": 0.08}, "spins along a": {"V1": -0.024, "V2": -0.023, "V3": 0.009, "Mn1": 0.01, "Mn2": 0.011, "Ir": 0.085}}}, "structure": {"cell": {"a": 2.97, "c": 15.245}, "sites": [["V", "1a", 0, 0, 0], ["V", "2g", 0, 0, 0.1977], ["V", "2g", 0, 0, 0.3943], ["Mn", "2h", 0.5, 0.5, 0.0985], ["Mn", "2h", 0.5, 0.5, 0.2949], ["Ir", "1d", 0.5, 0.5, 0.5]], "relaxed_in": "r²SCAN", "starting_structure": "a calculated one from the Alexandria database"}, "ground_state": {"method": "r²SCAN", "program": "dft", "energy_above_hull_meV_per_atom": 61, "magnetic_order": "ferrimagnetic"}, "notes_on_the_results": {"notes": ["In the calculated order, spins are opposed in all of the Mn2–V2 pairs at 2.57 Å and in all of the Mn1–V1 pairs at 2.58 Å. An element's sites are numbered as they come in the structure. The real crystal's pattern can be another.", "Spin–orbit coupling is added to the collinear state by second variation. In r²SCAN the spin moments within atomic spheres are V1 2.03, V2 1.99, V3 1.72, Mn1 −2.74, Mn2 −2.84, Ir −0.17 μB. The magnetic atoms are taken to be those of V1, V2, V3, Mn1 and Mn2.", "The easy axis is c. Spins at right angles to it, along a, cost 0.226 meV per magnetic atom more, so K = 2.42 MJ/m³, to within about 0.19 from the k-points and how they are summed.", "In meV per magnetic atom, the energy along a less that along c is made of +0.199 from spin–orbit coupling in second variation with smearing, +0.036 from removing the smearing and −0.010 from the dipolar fields between the atoms (without a sample's shape). Half the change in each element's spin–orbit energy is V −0.030, Mn +0.017, Ir +0.205. That splits what two elements cause together equally between them, and would add up to the first part if second order were exact.", "Orbital moments are means over a site's atoms, projected on orthogonalised (Löwdin) atomic orbitals, in second variation, and positive where parallel to the atom's spin.", "The dipolar part is summed over the spin density of the run without spin–orbit coupling. It leaves out each atom's field on itself, taking an atom to be all the points that lie nearest to it.", "In its projected form, r²SCAN sees the spin density only along the direction that is being tested, so a tilt of the spins away from that direction has no exchange field.", "The finest k-mesh has 13,689 points. The directions' energies are summed on it by tetrahedra, which have no smearing but converge more slowly with the k-mesh. The density, the spin and orbital moments and the elements' shares have a Gaussian smearing of 0.1 eV. The PAW data and the cutoff, of 627 eV, are the defaults of the DFT code."]}, "run_times": {"this_property": ["r²SCAN single point (10 atoms, 507 k-points, spin-polarised): 72 s on 4 vCPUs (Intel Xeon).", "NumPy and SciPy, dipolar sum over the spin density: 12 s on 4 vCPUs (Intel Xeon).", "r²SCAN single point with force-theorem magnetic anisotropy, continued from the converged state, 2 runs (10 atoms, 507 k-points, spin-polarised): 14 min (4,056-point k-mesh for the non-self-consistent bands) and 27 min (13,689-point k-mesh for the non-self-consistent bands) on 4 vCPUs (Intel Xeon).", "Together these used 2.9 vCPU-hours."]}}